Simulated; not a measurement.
{"formula": "K2BaCdAs2", "space_group": "Pmc2_1", "property": "spin–orbit splittings at the band edges", "method": {"name": "r²SCAN with spin–orbit coupling", "program": "dft", "known_error": "In our tests on 11 semiconductors with no atom heavier than tellurium, r²SCAN's split-off energies were typically 5% under the measured ones (in Carrier and Wei, arXiv:cond-mat/0403409), while its gaps are usually too narrow, and its spin splittings have had only one test against measurement (Sakano et al., arXiv:1205.3005)."}, "notes": ["The bands, and so the gap, were made self-consistent with spin–orbit coupling, with no atom moved.", "Coordinates of k are in the reciprocal axes of the conventional cell."], "caution": "The crystal's structure or ground state is in some doubt; see the notes after the results.", "structure": {"cell": {"a": 4.768, "b": 9.362, "c": 8.092}, "sites": [["K", "2a", 0, 0.1631, 0], ["K", "2b", 0.5, 0.0751, 0.3272], ["Ba", "2a", 0, 0.4433, 0.3504], ["Cd", "2b", 0.5, 0.3183, 0.6932], ["As", "2a", 0, 0.1772, 0.608], ["As", "2b", 0.5, 0.3903, 0.0553]], "relaxed_in": "r²SCAN+rVV10", "starting_structure": "a calculated one, made by putting other elements into a structure from the Materials Project or the Crystallography Open Database and relaxing it with the learned potential PET-OMat"}, "values": {"r²SCAN_gap_without_the_coupling_eV": 0.53, "r²SCAN_gap_with_the_coupling_eV": 0.5, "valence_top_at": "near k = (0.03, 0.5, 0.01)", "conduction_bottom_at": "Γ", "valence_spin_splitting_meV": 50, "valence_spin_splitting_coefficient_α_eV_Å": 0.6, "conduction_spin_splitting_meV": 0, "conduction_spin_splitting_coefficient_α_eV_Å": 0.13}, "ground_state": {"method": "r²SCAN+rVV10", "program": "dft", "energy_above_hull_meV_per_atom": 0, "magnetic_order": "none"}, "notes_on_the_results": {"notes": ["Without the coupling, neither edge is a threefold level that lies clear of the other bands, so no split-off energy is given.", "Spins at the valence edge: the band's two branches lie 50 meV apart. The edge lies 0.042 Å⁻¹ from the zone-boundary point k = (0, 0.5, 0), where time reversal makes them meet, and 9.2 meV higher than the band there. Near that point they part by 2αk, with a linear coefficient α of 0.60 eV Å along [1 0 0] and next to nothing across it. The spins keep mostly to one axis, along [0 1 0]. Their component along it makes up 100% of their squared length, with each direction of k weighted by its splitting squared. Rashba's pattern makes up 53% of the spins' squared length, with the same weights.", "Spins at the conduction edge: the band's two branches lie within 1 meV of each other. Near Γ they part by 2αk, with a linear coefficient α of 0.13 eV Å along [1 0 0], 0.06 along [0 1 0], and next to nothing at right angles to both. The spins circle round the point at right angles to k, in Rashba's pattern. Their component along any one axis makes up at most 83% of their squared length, with each direction of k weighted by its splitting squared. Rashba's pattern makes up 88% of the spins' squared length, with the same weights.", "The remaining notes are on the crystal's structure and ground state.", "In r²SCAN+rVV10, a gap as narrow as this crystal's is often half the real one, or less."]}, "run_times": {"this_property": ["r²SCAN single point, 2 runs (12 atoms): 21 s (45 k-points) and 41 s (108 k-points) on 4 vCPUs (Intel Xeon).", "r²SCAN single point with band energies (12 atoms, 60 k-points, bands at 88 k-points): 25 s on 16 vCPUs (Intel Xeon).", "r²SCAN single point with band energies (12 atoms, 60 k-points, bands at 8 k-points): 30 s on 4 vCPUs (Intel Xeon).", "r²SCAN+SOC single point with band energies (12 atoms, 54 k-points, with a search for the band edges over many further k-points): 95 s on 16 vCPUs (Intel Xeon).", "Together these used 38 vCPU-minutes."]}}